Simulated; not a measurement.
{"formula": "Rb2Na2ThS4", "space_group": "C2/m", "property": "effective masses", "method": {"name": "r²SCAN+rVV10 without spin–orbit coupling or phonons, as the bare bands' conductivity masses, averaged over each edge's carriers at 300 K", "program": "The DFT code and BoltzTraP2 26.3.1"}, "notes": ["A carrier's mass is the harmonic mean over directions.", "The distance to the next band is the least at one k-point, among the states within 0.1 eV of the edge.", "Values are capped at 50 mₑ. A heavier mass is only rough, and the interpolation's noise can make it far too light.", "In reality an actinide's 5f bands are much changed by spin–orbit coupling and by correlation, which are left out, so the figures for any edge that is made of them are only a rough guide.", "The remaining notes are on the crystal's structure and ground state.", "The gap in r²SCAN+rVV10 is typically 20 to 30% too narrow, by our tests."], "caution": "Some of these results are doubtful; see the notes after them.", "structure": {"cell": {"a": 15.906, "b": 4.315, "c": 7.858, "beta": 111.64}, "sites": [["Rb", "4i", 0.1383, 0, 0.5558], ["Na", "4i", 0.3185, 0, 0.0235], ["Th", "2a", 0, 0, 0], ["S", "4i", 0.1887, 0, 0.1773], ["S", "4i", 0.4929, 0, 0.2315]], "relaxed_in": "r²SCAN+rVV10", "starting_structure": "a calculated one from the Alexandria database"}, "values": {"electron_mass_mₑ": 1.1, "electron_masses_by_direction_mₑ": {"along b": 0.67, "along c": 0.79, "normal to the bc plane": "over 50"}, "electron_density_of_states_mass_mₑ": 2.5, "effective_density_of_conduction_states_at_300_K_per_cm3": 9.7e+19, "conduction_bottom_at": "Γ", "distance_to_the_next_conduction_band_eV": 0.65, "hole_mass_mₑ": 3.2, "hole_masses_by_direction_mₑ": {"along b": 1.5, "at 3° from a": 4.0, "at 3° from the normal to the ab plane": 42}, "hole_density_of_states_mass_mₑ": 6.8, "effective_density_of_valence_states_at_300_K_per_cm3": 4.5e+20, "valence_top_at": "Γ", "distance_to_the_next_valence_band_eV": 0.0}, "ground_state": {"method": "r²SCAN+rVV10", "program": "dft", "energy_above_hull_meV_per_atom": 59, "magnetic_order": "none"}, "notes_on_the_results": {"notes": ["Electrons, whose edge lies at Γ: 0.67 mₑ along b, 0.79 along c and 360 normal to the bc plane, with a harmonic mean of 1.09. Their density-of-states mass, with all bands and valleys, is 2.46 mₑ. At the edge's own wavevector, the next band lies 0.80 eV higher. Among the states within 0.1 eV of the edge, that vertical distance falls to about 0.65 eV."], "on_the_method": {"known_error": "We have no test on bands as narrow as its holes', whose masses depend strongly on the functional, and whose real carriers often hop as small polarons."}}, "run_times": {"this_property": ["r²SCAN+rVV10 single point with band energies, 5 runs (9 atoms, 48 k-points): from 7 s (bands at 64 k-points) to 17 s (bands at 290 k-points) on 16 vCPUs (Intel Xeon), summing to 64 s.", "BoltzTraP2, band interpolation and Boltzmann transport (9 atoms, 7 bands, 574 irreducible k-points): 7 s on 4 vCPUs (AMD EPYC).", "Together these used 18 vCPU-minutes."]}}